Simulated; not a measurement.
{"formula": "Ra3TiTa2O9", "space_group": "P-1", "property": "refractive index and optical absorption", "method": {"name": "r²SCAN+U by independent particles, moved to HSE06's gap, without excitons, local fields, phonons or spin–orbit coupling", "program": "dft", "known_error": "We have no test on magnets, and in our tests on 54 other crystals with direct gaps over 1.2 eV, it missed the refractive index measured below the gap by 3% on average."}, "notes": ["In a magnet one shift for all transitions is crude, and those within an ion's own shell, which colour many such crystals, are missing.", "HSE06 can hold up moments and open a false gap in a compound that is really a metal, as many with one d electron or a mixed valence are.", "The onsets share the error of HSE06's gap. In our tests on seven magnetic oxides of Ti or V, HSE06's gap was 0.9 to 2.2 eV wider than the measured one.", "The remaining notes are on the crystal's structure and ground state.", "Nearly all the compounds of Ra from which the hull is built are copies of like elements' compounds, so a missing competing phase is likelier than usual.", "r²SCAN+U can choose the wrong magnetic order, or give one to a crystal that really has none.", "A U can give moments to a compound with one d electron that really has none, as it does the metal SrVO₃, and VO₂, whose ions really pair.", "With a U, an order of the d orbitals can distort a crystal far more than it really does."], "structure": {"cell": {"a": 5.87, "b": 5.878, "c": 7.217, "alpha": 90.2, "beta": 90.25, "gamma": 119.73}, "sites": [["Ra", "1a", 0, 0, 0], ["Ra", "2i", 0.3351, 0.6708, 0.3361], ["Ti", "1b", 0, 0, 0.5], ["Ta", "2i", 0.3327, 0.6655, 0.827], ["O", "1c", 0, 0.5, 0], ["O", "1d", 0.5, 0, 0], ["O", "1e", 0.5, 0.5, 0], ["O", "2i", 0.1724, 0.3461, 0.6782], ["O", "2i", 0.1724, 0.825, 0.6774], ["O", "2i", 0.3505, 0.176, 0.3214]], "relaxed_in": "r²SCAN+U (U = 1.4 eV on Ti)", "starting_structure": "a guess, made by putting other elements into another crystal's structure, with its cell estimated from like compounds, by learned potentials and a fit to DFT's volumes"}, "values": {"refractive_index_at_long_wavelengths": 2.62, "electronic_permittivity": 6.85, "refractive_index_at_589_nm": 1.47, "refractive_index_at_589_nm_by_polarisation": {"at 14° from c": 0.99, "at 32° from a": 1.57, "along b": 1.78}, "birefringence_at_long_wavelengths": 0.113, "birefringence_at_589_nm": 0.785, "abbe_number": null, "onset_of_direct_absorption_at_1_per_μm_eV": 1.23, "onset_above_band_gap_eV": 0.53, "onset_of_direct_absorption_at_10_per_μm_eV": 1.41, "direct_absorption_at_589_nm_per_μm": 19, "efficiency_of_an_ideal_solar_cell_0.5_μm_thick_by_direct_absorption_percent": 14.5}, "ground_state": {"method": "r²SCAN+U", "program": "dft", "energy_above_hull_meV_per_atom": 0, "magnetic_order": "antiferromagnetic"}, "notes_on_the_results": {"notes": ["Every transition is moved up by 0.34 eV, which makes the least direct gap 1.16 eV, as in HSE06. The band gap in HSE06 is 0.70 eV, and without phonons nothing is absorbed between the two.", "The transition across r²SCAN+U's least direct gap is forbidden or nearly so: its Kane energy 2|p|²/m is under 0.01 eV. No transition at that point up to 3.0 eV higher has a mean Kane energy of 1 eV.", "The polarisations' onsets lie close together: their spread, from where one reaches 1 per μm to where all do, is 0.06 eV.", "Up to 8 eV, the mean ε₂, smoothed by 0.1 eV, has peaks of 10 at 1.7 eV and 5.5 at 6.6 eV.", "Light of 589 nm lies above the direct gap, so the index there is the real part of a complex one, which we haven't tested and which can change fast with the wavelength. The mean index doesn't rise from 656 nm to 486, where it is 1.66 and 1.64, so it has no Abbe number.", "Sunlight (AM1.5G) offers 60.7 mA/cm² above the band gap of 0.70 eV, of which a film 500 nm thick on a mirror, with no reflection at its front, absorbs 38.3 by direct transitions. With only the radiative loss of a perfect absorber with that gap, a film's efficiency would be 14.5%. With so indirect a gap a real film also absorbs with a phonon's help, as silicon does, and could be far more efficient.", "The remaining notes are on the crystal's structure and ground state.", "The crystal's structure is within 0.1 Å of space group P-3m1.", "The crystal's relaxation began in space group P-3m1 with 15 atoms in the primitive cell, and didn't keep that symmetry."]}, "run_times": {"this_property": ["HSE06 single point with band energies, 2 runs (30 atoms, 12 k-points, bands at 3 k-points, spin-polarised): 83 s to 3.2 min each on 32 vCPUs (Intel Xeon).", "PBEsol+U single point, 2 runs (30 atoms, 8 k-points, spin-polarised): 36 s to 5.6 min each on 4 vCPUs (Intel Xeon).", "PBEsol+U search for the lowest filling of the orbitals (30 atoms, 8 k-points, spin-polarised, light settings): 14 min on 4 vCPUs (Intel Xeon).", "r²SCAN+U single point with independent-particle optics, 2 runs (30 atoms, 90 k-points, spin-polarised): 1.9 min (1 k-point for the optics, 99 empty bands) and 2.3 h (152 empty bands, k·p interpolation between the k-points) on 16 vCPUs (Intel Xeon).", "Together these used 40 vCPU-hours."]}}